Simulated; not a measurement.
{"formula": "Ni3Si", "space_group": "Pm-3m", "property": "phonon spectrum", "method": {"name": "harmonic phonons by finite displacements in r²SCAN", "program": "The DFT code for the forces and phonopy 4.13 for the interpolation, with our own scripts for the force constants and sums", "known_error": "In our tests on crystals that r²SCAN makes metals without moments, the entropy at 298 K was typically 2% from the measured one and at worst 13% too low (13 crystals), the highest optical frequency at Γ, without any longitudinal shift, typically 4% and at worst 14% (14), and the zone's boundary wasn't tested."}, "notes": ["The force constants are from frozen waves at 6 distinct wavevectors, on a superlattice that is at least 12 Å across.", "The electrons are smeared by 0.15 eV, which weakens any anomaly that comes from the Fermi surface.", "The sums over the modes are given whether or not the crystal survives to each temperature, and leave out anharmonicity, thermal expansion and the electrons' part.", "The k-points can move a metal's low modes far: in our tests a denser mesh raised one by half in one metal, and made a large imaginary one real in another.", "An instability that the Fermi surface causes between the calculated wavevectors could be missed, as could a weak one to a uniform strain.", "The Debye temperature is that of a Debye spectrum with the same mean frequency, and can lie far from the usual one, which rests on the sound waves.", "The dispersion's lines are in the reciprocal axes of the conventional cell, and run from Γ up to the wave that doubles the primitive cell. A point with * is interpolated, which is least sure for the lowest branches, and can make a real mode imaginary."], "caution": "The crystal's structure or ground state is in some doubt; see the notes after the results.", "structure": {"cell": {"a": 3.464}, "sites": [["Ni", "3c", 0, 0.5, 0.5], ["Si", "1a", 0, 0, 0]], "relaxed_in": "r²SCAN", "starting_structure": "a calculated one from the Materials Project"}, "values": {"has_imaginary_modes": false, "highest_frequency_cm-1": 358, "optical_frequencies_at_gamma_cm-1": [211, 211, 211, 240, 240, 240, 338, 338, 338], "frequencies_at_zone_boundary_cm-1": {"R": [69, 69, 69, 189, 189, 189, 189, 189, 337, 337, 337, 358], "M": [81, 191, 193, 193, 204, 204, 265, 284, 294, 309, 309, 319], "X": [151, 151, 184, 184, 205, 231, 267, 281, 281, 306, 306, 334]}, "dispersion_cm-1": {"(ζ, 0, 0)": {"ζ = 0": [0, 0, 0, 211, 211, 211, 240, 240, 240, 338, 338, 338], "ζ = 1/8*": [51, 51, 77, 209, 209, 210, 245, 245, 253, 335, 335, 335], "ζ = 1/4*": [96, 96, 146, 203, 203, 208, 258, 258, 276, 325, 325, 329], "ζ = 3/8*": [133, 133, 193, 193, 201, 206, 273, 273, 279, 313, 313, 330], "ζ = 1/2": [151, 151, 184, 184, 205, 231, 267, 281, 281, 306, 306, 334]}, "(ζ, ζ, 0)": {"ζ = 0": [0, 0, 0, 211, 211, 211, 240, 240, 240, 338, 338, 338], "ζ = 1/8*": [53, 71, 115, 202, 208, 214, 244, 249, 268, 328, 331, 336], "ζ = 1/4": [97, 133, 178, 189, 204, 234, 247, 265, 306, 309, 313, 330], "ζ = 3/8*": [104, 166, 180, 199, 203, 225, 274, 276, 289, 306, 317, 319], "ζ = 1/2": [81, 191, 193, 193, 204, 204, 265, 284, 294, 309, 309, 319]}, "(ζ, ζ, ζ)": {"ζ = 0": [0, 0, 0, 211, 211, 211, 240, 240, 240, 338, 338, 338], "ζ = 1/8*": [70, 70, 142, 195, 212, 212, 249, 249, 280, 325, 325, 337], "ζ = 1/4*": [111, 111, 151, 211, 211, 237, 251, 251, 310, 310, 316, 334], "ζ = 3/8*": [98, 101, 101, 199, 199, 212, 212, 231, 325, 327, 327, 349], "ζ = 1/2": [69, 69, 69, 189, 189, 189, 189, 189, 337, 337, 337, 358]}}, "density_of_states": {"bin_width_cm-1": 20, "percent_of_modes": [0, 0, 0, 1, 3, 5, 5, 5, 5, 8, 14, 5, 9, 7, 6, 15, 12, 1]}, "mean_frequency_cm-1": 233, "mean_frequency_by_element_cm-1": {"Ni": 219, "Si": 276}, "debye_temperature_of_the_mean_frequency_K": 447, "widest_gap_cm-1": 0, "zero_point_energy_meV_per_atom": 43.4, "vibrational_free_energy_meV_per_atom": {"50 K": 43, "100 K": 42, "200 K": 30, "298 K": 9, "600 K": -98, "1000 K": -297}, "vibrational_entropy_J_per_K_mol_atoms": {"50 K": 1.1, "100 K": 5.7, "200 K": 16.5, "298 K": 25.0, "600 K": 41.4, "1000 K": 53.9}, "isochoric_heat_capacity_J_per_K_mol_atoms": {"50 K": 3.1, "100 K": 11.1, "200 K": 19.6, "298 K": 22.3, "600 K": 24.2, "1000 K": 24.7}, "isochoric_specific_heat_at_298_K_J_per_g_K": 0.437, "mean_on_site_force_constant_N_per_m": {"Ni": 185, "Si": 131}, "rms_displacement_along_one_axis_at_298_K_Å": {"Ni": 0.067, "Si": 0.069}, "rms_displacement_along_one_axis_at_0_K_Å": {"Ni": 0.039, "Si": 0.048}}, "ground_state": {"method": "r²SCAN", "program": "dft", "energy_above_hull_meV_per_atom": 0, "magnetic_order": "none"}, "notes_on_the_results": {"notes": ["The zone's boundary is listed only where a wave doubles the cell. The softest mode there has 100% of its kinetic energy on Ni. Ni moves furthest.", "The spectrum has no gap wider than 6 cm⁻¹.", "The remaining notes are on the crystal's structure and ground state.", "Learned potentials relaxed some other structures of this formula and put them higher, and DFT didn't calculate them, so one may still be lower."]}, "run_times": {"this_property": ["r²SCAN single point (4 atoms, 3,456 k-points): 4 s on 4 vCPUs (AMD EPYC).", "r²SCAN single point, 10 runs: from 34 s (4 atoms, 3,456 k-points) to 3.7 min (16 atoms, 864 k-points) on 16 vCPUs, summing to 18 min.", "phonopy, phonon spectrum and thermal properties from given force constants (4 atoms): 2 s on 4 vCPUs (Intel Xeon).", "phonopy, phonon density of states from given force constants (4 atoms): 2 s on 4 vCPUs (Intel Xeon).", "phonopy, phonon dispersion from given force constants (4 atoms): 2 s on 4 vCPUs (Intel Xeon).", "Together these used 4.8 vCPU-hours."]}}